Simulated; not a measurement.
{"formula": "AgBiSe2", "space_group": "R-3m", "property": "band gap under pressure", "method": {"name": "r²SCAN, from cells of slightly less and more volume with the shape and atoms relaxed, at 0 K", "program": "dft", "known_error": "In our tests of r²SCAN on nine mostly stiff crystals without moments, the gap's dE/d ln V was on average 1.0 eV from the measured one and its dE/dP 7 meV per GPa, though a soft crystal's error per GPa can be many times that."}, "notes": ["The remaining notes are on the crystal's structure and ground state.", "A measured crystal that otherwise matches it is reported with a distortion to a lower symmetry, which the calculated one lacks.", "r²SCAN puts Cu's and Ag's filled d levels too high, so such a compound's gap is typically 0.6 to 1.1 eV too narrow, and can close.", "With spin–orbit coupling a gap in r²SCAN is usually too narrow, so it needn't be nearer the real one than the gap without."], "caution": "Some of these results are doubtful; see the notes after them.", "structure": {"cell": {"a": 4.171, "c": 19.801}, "sites": [["Ag", "3a", 0, 0, 0], ["Bi", "3b", 0, 0, 0.5], ["Se", "6c", 0, 0, 0.2538]], "relaxed_in": "r²SCAN", "starting_structure": "a measured one from the Crystallography Open Database"}, "values": {"gap_slope_with_pressure_meV_per_GPa": -13.9, "gap_slope_with_log_volume_eV": 0.85, "least_direct_gap_slope_with_log_volume_eV": 0.45, "hydrostatic_bulk_modulus_GPa": 60.9}, "ground_state": {"method": "r²SCAN", "program": "dft", "energy_above_hull_meV_per_atom": 0, "band_gap_eV": 0.5, "band_gap_with_spin_orbit_eV": 0.22, "magnetic_order": "none"}, "notes_on_the_results": {"notes": ["With 2% less and more volume (steps of 0.02 in ln V), and the shape and atoms relaxed, the pressure changes by +1.28 and −1.16 GPa, which is a bulk modulus of 60.9 GPa. Each 1% of volume changes a by 0.27% and c by 0.47%.", "The r²SCAN gap changes by −17 meV when squeezed and by +17 meV when stretched, so dE/d ln V is 0.85 eV and dE/dP is −13.9 meV per GPa.", "The least direct gap changes by −9 meV when squeezed and by +9 meV when stretched, so its dE/d ln V is 0.45 eV and its dE/dP is −7.4 meV per GPa.", "A slope of under 1 eV in the volume is within the method's error, so even its sign is unsure.", "Spin–orbit coupling more than halves the gap in r²SCAN, so these values, which leave it out, may be far off.", "The remaining notes are on the crystal's structure and ground state.", "The crystal's relaxation began in space group P-3m1 with 12 atoms in the primitive cell, and ended within 0.03 Å of the higher symmetry of space group R-3m.", "Learned potentials relaxed some other structures of this formula and put them higher, and DFT didn't calculate them, so one may still be lower."]}, "run_times": {"this_property": ["r²SCAN relaxation in a fixed cell, 5 runs (4 atoms, 392 k-points): from 8 s (2 steps) to 12 s (3 steps) on 4 vCPUs (AMD EPYC), summing to 53 s.", "r²SCAN single point with band energies, 3 runs (4 atoms, 256 k-points, bands at 42 k-points): 6 to 7 s each on 4 vCPUs (AMD EPYC), summing to 19 s.", "Together these used 4.8 vCPU-minutes."]}}